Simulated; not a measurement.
{"formula": "ScTa2Mn9", "space_group": "R-3m", "property": "orbital make-up of the electronic states", "method": {"name": "r²SCAN, with Löwdin's projections of the states", "program": "our DFT code", "known_error": "In our tests on 61 crystals, our DFT code and VASP agreed within 0.05 eV on a centre and 1 point on a share nine times in ten, but another choice of orbitals often changes a share by 10 to 60% of itself, and typically moves a centre by 0.1 eV, or by 0.3 for an early metal's d and 0.7 for a metal's p."}, "notes": ["Our DFT code projects the states on free atoms' orbitals, made orthogonal by Löwdin's method, and our own script averages over energy, so counts and shares are approximate.", "A shell's centre is the mean energy of the middle 80% of its filled states, over all its element's atoms, and its marks are the means around their 10% and 90% points. Its count includes its share of the bonds, so a formally empty shell has one too.", "Energies are from the Fermi level, and states are counted down to −12 eV, or −17 for Sc 3d and Ta 5d. A shell may have gaps between its marks, so its centre is a mean and needn't be a level. Weight in a distant band can pull a mark far out, and the centre too.", "Densities of states are of both spins, and are converged to about 5%, except beside narrow peaks and in dips. Those at the Fermi level are averaged over about 0.1 eV, so beside a steep edge they take in its tail.", "The rest of the states lies in shells that aren't named, such as most elements' outer s, or in no orbital, as between the atoms. Most metals' empty p shells aren't projected on, so their neighbours' counts and shares take in part of that weight.", "The d shell of Sc is wide enough to take in part of the neighbours' states, so its weight in the filled states and at the Fermi level can be too high.", "These states are calculated without spin–orbit coupling, which would split Ta 5d.", "The remaining notes are on the crystal's structure and ground state.", "r²SCAN can give a metal moments that are too large, or that the real one lacks, and can choose the wrong order.", "r²SCAN's large moments on Mn made several metals' volumes over 5% too large in our tests."], "caution": "The crystal's structure or ground state is in some doubt; see the notes after the results.", "structure": {"cell": {"a": 5.029, "c": 24.279}, "sites": [["Sc", "3a", 0, 0, 0], ["Ta", "6c", 0, 0, 0.142], ["Mn", "3b", 0, 0, 0.5], ["Mn", "6c", 0, 0, 0.3371], ["Mn", "18h", 0.1617, 0.8383, 0.2465]], "relaxed_in": "r²SCAN", "starting_structure": "a calculated one from the Alexandria database"}, "values": {"filled_shells": {"Sc 3d": {"electrons_per_atom": 2.0, "centre_eV": -1.73, "lower_mark_eV": -4.3, "upper_mark_eV": -0.3}, "Ta 5d": {"electrons_per_atom": 4.2, "centre_eV": -2.13, "lower_mark_eV": -4.5, "upper_mark_eV": -0.5}, "Mn 3d": {"electrons_per_atom": 5.7, "centre_eV": -2.89, "lower_mark_eV": -4.3, "upper_mark_eV": -0.9}}, "states_at_the_fermi_level_per_eV_per_atom": 0.64, "mean_states_per_eV_per_atom_in_ranges_from_the_fermi_level": {"−1.5 to 0 eV": 0.92, "−0.3 to 0 eV": 0.68, "0 to 0.3 eV": 0.64, "0 to 1.5 eV": 1.14}, "shares_at_the_fermi_level_percent": {"Mn 3d": 59, "Ta 5d": 19, "Sc 3d": 7, "the rest": 15}, "states_at_the_fermi_level_per_eV_per_atom_of_its_element": {"Sc 3d": 0.55, "Ta 5d": 0.74, "Mn 3d": 0.5}}, "ground_state": {"method": "r²SCAN", "program": "our DFT code", "energy_above_hull_meV_per_atom": 75, "magnetic_order": "antiferromagnetic"}, "notes_on_the_results": {"notes": ["Within 1.5 eV of the Fermi level the density of states, per eV and atom and averaged over about 0.1 eV, is highest (1.48) at +0.65 eV. Within 1.5 eV of the Fermi level it is lowest (0.62) at −0.15 eV.", "The remaining notes are on the crystal's structure and ground state.", "In its magnetic order, a distortion strains the crystal by up to 1.2% and shifts atoms by up to 0.09 Å, which is averaged out in the structure that is given."]}, "run_times": {"this_property": ["Our DFT code, r²SCAN single point with density of states (24 atoms, 256 k-points, 1,568-point k-mesh for the density of states, spin-polarised): 11 min on 16 vCPUs (AMD EPYC)."]}}